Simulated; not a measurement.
{"formula": "Ti6Sn2N", "space_group": "Fm-3m", "property": "electric field gradients and quadrupole couplings", "method": {"name": "r²SCAN", "program": "dft", "known_error": "In our tests on 74 crystals, none a known magnet or with a U, 83 quadrupole couplings lay typically 10% from the measured ones, but small ones can be far off, and in four salts with nearly degenerate d orbitals Fe's Mössbauer splittings were mostly 1.6 to 3 times too large."}, "notes": ["The gradients are for atoms at rest. Vzz is the tensor's principal value of largest size. A coupling is the size of eQVzz/h, for the isotope's tabulated quadrupole moment Q (Stone, IAEA, INDC(NDS)-0833, 2021).", "Spin–orbit coupling is left out, which can move the gradients at and beside Sn. In our tests it moved some heavy elements' by next to nothing, and Bi's in Bi₂Se₃ by over half.", "The gradients are those of the magnetic state, whose order, uneven filling of the orbitals or slight distortion can give a site a gradient or an asymmetry that the structure's symmetry forbids. Where it makes a site's atoms differ, the largest is given. An NQR line leaves out the hyperfine field of that order, which would split it."], "caution": "Some of these results are doubtful; see the notes after them.", "structure": {"cell": {"a": 8.333}, "sites": [["Ti", "24e", 0.2544, 0, 0], ["Sn", "8c", 0.25, 0.25, 0.25], ["N", "4a", 0, 0, 0]], "relaxed_in": "r²SCAN", "starting_structure": "a calculated one from the Alexandria database"}, "values": {"sites": {"Ti": {"Vzz_1e21_V_per_m2": -7.58, "asymmetry": 0.0, "Vzz_axis": "along ⟨100⟩ (towards a neighbouring N)", "isotope": "49Ti", "quadrupole_coupling_size_MHz": 45.3, "highest_NQR_line_MHz": 9.71}, "Sn": {"Vzz_1e21_V_per_m2": 0.02}, "N": {"Vzz_1e21_V_per_m2": -0.22, "asymmetry": 0.0, "isotope": "14N", "quadrupole_coupling_size_MHz": 0.111, "highest_NQR_line_MHz": 0.083}}}, "ground_state": {"method": "r²SCAN", "program": "dft", "energy_above_hull_meV_per_atom": 55, "magnetic_order": "antiferromagnetic", "kind_of_order_is_decided_in_this_method": false}, "notes_on_the_results": {"notes": ["Among the atoms of Ti, Vzz lies along 3 different directions.", "At Sn and N, a coarser mesh of k-points may change the gradient by up to a quarter, or by 0.04 × 10²¹ V/m² where it is small.", "At Sn the asymmetry comes out as 0.00. Only Vzz is given as a value, and it shows only that the gradient is near zero, since in a metal so small a one may be mostly the k-mesh's noise.", "The remaining notes are on the crystal's structure and ground state.", "The crystal's relaxation began in space group I4/mmm with 9 atoms in the primitive cell, and ended within 0.03 Å of the higher symmetry of space group Fm-3m.", "The crystal lies 55 meV per atom above another structure of this formula, one from OQMD in space group P-3m1.", "The magnetic order is undecided, since the lowest states are too close to rank with confidence. Only some starts reach its moments, and DFT often gives such a metal moments that the real one lacks, so this one's may not be real.", "In its magnetic order, a distortion shifts atoms by up to 0.01 Å, which is averaged out in the structure that is given."]}, "run_times": {"this_property": ["r²SCAN single point with electric field gradients, 2 runs (18 atoms, spin-polarised): 32 s (294 k-points) and 52 s (640 k-points) on 16 vCPUs (AMD EPYC)."]}}